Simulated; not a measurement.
{"material": "amorphous Zr₆₆Si₃₄", "nominal_atomic_percent": {"Si": 34.0, "Zr": 66.0}, "how_its_cells_were_made": "The learned potential PET-MAD-S 1.6 cooled 6 melts of about 100 atoms (starting temperature 2400 to 2800 K) at 27 to 31 K/ps, with its pressure corrected to DFT's, to 45% of their starting temperature, and then to 300 K in a few ps. VASP, in r²SCAN at one k-point, without spin, then relaxed each glass's atoms and volume at 0 K. So fast a quench leaves more disorder than a real glass has, and the composition may really crystallise or unmix.", "cell": "Number 6 of 6. One cell's values scatter about the glass's.", "atoms_in_the_cell": {"Si": 34, "Zr": 66}, "structure": {"method": "A learned potential's quench, relaxed in r²SCAN by VASP.", "cubic_cell_side_angstrom": 12.578, "positions_angstrom": {"Si": [[6.28, 9.17, 11.47], [3.11, 8.93, 2.09], [8.84, 6.91, 2.31], [12.52, 6.63, 4.26], [1.6, 11.39, 10.64], [10.72, 7.38, 11.38], [2.5, 3.99, 6.81], [12.23, 4.55, 1.07], [3.96, 3.35, 10.44], [7.67, 3.34, 0.24], [11.65, 2.71, 8.62], [12.17, 10.37, 8.03], [10.66, 9.67, 6.32], [6.67, 12.57, 8.74], [8.92, 1.59, 11.78], [7.86, 7.55, 7.7], [2.84, 0.0, 6.05], [1.34, 8.45, 0.44], [3.29, 5.78, 10.37], [0.06, 6.64, 8.69], [4.6, 5.58, 1.21], [8.68, 1.95, 3.72], [4.02, 9.33, 8.18], [4.97, 0.13, 12.42], [10.88, 0.88, 6.95], [10.76, 10.06, 1.95], [8.53, 3.96, 10.63], [9.83, 10.98, 10.48], [6.28, 2.34, 7.75], [5.89, 2.26, 3.25], [5.28, 5.41, 5.09], [0.21, 0.18, 12.16], [1.68, 1.16, 4.13], [5.58, 9.85, 4.39]], "Zr": [[10.4, 8.7, 9.06], [7.06, 3.54, 5.39], [0.18, 11.56, 5.58], [5.41, 7.77, 6.45], [2.64, 1.22, 11.26], [0.01, 4.89, 6.59], [0.37, 8.27, 6.52], [2.12, 11.22, 8.07], [3.71, 1.44, 8.36], [6.73, 7.27, 0.74], [9.13, 1.75, 9.07], [12.02, 9.99, 12.01], [0.85, 3.88, 3.91], [10.37, 8.37, 4.09], [7.26, 9.8, 9.07], [10.24, 12.24, 0.44], [1.01, 2.09, 1.41], [11.99, 0.03, 9.46], [4.48, 11.04, 10.29], [2.64, 6.19, 5.03], [6.33, 2.05, 10.58], [5.22, 11.38, 6.73], [10.2, 2.53, 1.57], [7.81, 6.63, 4.84], [8.14, 0.95, 6.25], [8.01, 9.69, 5.81], [1.42, 3.91, 9.4], [10.63, 5.07, 9.44], [3.0, 9.28, 5.55], [4.99, 7.42, 3.23], [4.26, 2.19, 5.53], [5.94, 5.03, 11.43], [11.51, 1.65, 4.39], [5.42, 10.33, 1.31], [9.84, 11.74, 4.1], [0.16, 12.09, 2.39], [11.52, 7.37, 1.48], [0.57, 6.3, 11.5], [7.39, 11.8, 11.32], [0.65, 9.21, 3.2], [3.87, 7.74, 12.31], [1.65, 8.83, 9.93], [7.32, 0.81, 1.34], [1.86, 6.31, 2.05], [5.31, 7.43, 9.53], [3.83, 4.01, 3.19], [3.83, 0.85, 2.22], [10.0, 3.48, 6.39], [6.61, 12.32, 4.04], [4.79, 4.59, 8.07], [7.96, 9.72, 2.7], [11.6, 2.77, 11.43], [10.33, 5.01, 3.55], [7.09, 4.64, 2.45], [9.0, 9.15, 12.4], [10.24, 6.66, 6.69], [9.61, 5.34, 0.17], [8.17, 6.96, 10.37], [3.18, 11.29, 3.64], [2.49, 11.04, 0.51], [7.76, 4.76, 8.14], [2.66, 6.78, 7.87], [0.91, 1.82, 6.8], [9.37, 11.46, 7.86], [4.95, 2.85, 0.6], [2.46, 4.26, 12.56]]}}, "density": {"method": "The volume that VASP's r²SCAN gave after the learned potential's quench.", "known_error": "Against 31 measured amorphous metals it was 3% high on average, and its root-mean-square error in a change was 9%.", "g_per_cm3": 5.82}, "resistivity": {"method": "Calculated by the Kubo–Greenwood formula, in r²SCAN without spin, by our plane-wave PAW DFT code, at 500 eV on a shifted 3×3×3 mesh. The formula's delta function is broadened to a half-width of 0.1 eV at 1/e of its height. The conductivity is averaged over the axes. The structure is VASP's relaxed one, with no thermal motion, so the temperature enters only by the Fermi function. Spin–orbit coupling, localisation beyond the cell, and a real sample's impurities, voids and surfaces are left out.", "known_error": "It narrowly missed our bar on 93 measured amorphous metals with under 40% of Mn, Fe and Co. It was about 10% low on average, and the root-mean-square error of the logarithm was 26% (32% among films), against 53% for one constant. By a split made afterwards, the 71 that are based on transition metals give 21% against 28%, with 83% of clearly different pairs in the right order, where our bar is 85%. All ten that measure over 300 µΩ cm came out at 0.4 to 0.7 of that. Only one of the 93 held nitrogen, and none was a boride or phosphide of an early transition metal.", "at_300_k_microohm_cm": 192.0, "at_other_broadenings_microohm_cm": {"0.05 eV": 196.0, "0.2 eV": 193.0, "0.4 eV": 188.0}, "notes_on_the_results": {"cautions": ["Among the checked alloys that were calculated at 100 to 200 µΩ cm, one constant did as well as this method (22%), so a small difference from another such alloy may not be real."]}}, "density_of_states": {"method": "Our sums over the same levels, in r²SCAN without spin, by our plane-wave PAW DFT code, each broadened by exp(−x²/s²) with s = 0.15 eV, and counting both spins.", "known_error": "It wasn't checked against measurements. A measured Sommerfeld coefficient is larger than the bare one, by the electrons' coupling to vibrations and spins.", "at_the_fermi_level_per_ev_and_atom": 0.74}, "run_times": ["r²SCAN ground state and Kubo–Greenwood sums in our DFT code (100 atoms): 201 s on 16 vCPUs (AMD EPYC)."]}